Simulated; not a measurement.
{"formula": "Li3Mg13", "space_group": "Amm2", "property": "Bader charges", "method": {"name": "r²SCAN, with Bader's analysis of the density", "program": "our DFT code", "known_error": "In our tests on over 100 crystals, our DFT code's and VASP's mean charges of an element differed by 0.01 e in the median, and by about 0.3 e at most, in perchlorates, where our DFT code's match a calculation with all the electrons."}, "notes": ["A Bader charge is not an oxidation state: in a salt it's usually smaller, and in an alloy it also counts how the atoms share the space.", "Our own script averages the atoms' charges, and gives any maximum of the density on a bond between two like atoms of a non-metal or metalloid to those atoms.", "Electrons between the atoms, as in an electride, count as an atom's unless the density has a maximum there."], "caution": "Some of these results are doubtful; see the notes after them.", "values": {"mean_charges_e": {"Li": 0.84, "Mg": null}, "mean_basin_volumes_Å3": {"Li": 4.3, "Mg": 24.5}, "electrons_outside_the_atoms_per_formula_unit": null}, "structure": {"cell": {"a": 6.344, "b": 10.144, "c": 10.917}, "sites": [["Li", "2a", 0, 0, 0], ["Li", "4c", 0.252, 0, 0.2546], ["Mg", "2a", 0, 0, 0.4993], ["Mg", "2b", 0.5, 0, 0.0047], ["Mg", "2b", 0.5, 0, 0.5001], ["Mg", "4c", 0.2488, 0, 0.7509], ["Mg", "4d", 0, 0.2439, 0.1701], ["Mg", "4e", 0.5, 0.2465, 0.1717], ["Mg", "8f", 0.2485, 0.2495, 0.9198]], "relaxed_in": "r²SCAN", "starting_structure": "a calculated one from the Alexandria database"}, "ground_state": {"method": "r²SCAN", "program": "our DFT code", "energy_above_hull_meV_per_atom": 8, "magnetic_order": "none"}, "notes_on_the_results": {"notes": ["The density has maxima away from the nuclei, whose 1.98 electrons per formula unit belong to no atom.", "Some are so faint that a small change of the density could remove them. Mg has −0.04 e with them and about −0.19 without, so its charge is not settled.", "The basins leave out 6% of the cell, where the density is under 0.001 electrons per bohr³ or belongs to no atom.", "The remaining notes are on the crystal's structure and ground state.", "The crystal's relaxation moved far from the starting structure."]}, "run_times": {"this_property": ["Our DFT code, r²SCAN single point with Bader charges (16 atoms, 250 k-points): 29 s on 16 vCPUs (Intel Xeon)."]}}